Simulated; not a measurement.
{"subject": "Segregation of P in place of Si to the coincidence interface of Si-terminated NiSi2(111) with Ti-terminated TiN(111)", "series": ["Guests in place of Si at the coincidence interface of Si-terminated NiSi2(111) with Ti-terminated TiN(111), in which the guest changes", "P in place of Si at the interfaces of NiSi2 (fluorite), in which the other material or the faces that meet changes"], "method": "Plane-wave PAW r²SCAN, at a cutoff of 510 eV, with no spin–orbit coupling, zero-point energy or entropy. The periodic cell has 189 sites and one guest for every 0.88 nm² of the interface, 10.1 Å from its images. Its size is fixed, and its second interface, whose atoms are held, is 16.0 Å away across the NiSi2. The learned potential PET-MAD proposed forms at the interface from 47 starts. r²SCAN relaxed 6 of those forms, mostly the likeliest to be lowest. The perfect crystal, in a cell of 96 sites, was searched likewise. Throughout, the perfect crystal included, the guest replaces one Si atom. It may prefer another sort of site, which isn't compared here. A guest beside a vacancy wasn't tried, and a large one may lie lower there. Nor was it tried on the sites of the TiN or inside that, where it may lie lower. Relaxations ran to 0.015 eV/Å, looser than the program's default, on 4 k-points with a Gaussian smearing of 0.25 eV. Each energy is a single point on 27 k-points, at a smearing of 0.15 eV, with a search for lower electronic states, extrapolated to no smearing. In those the program solves a few k-points and interpolates to the rest, which isn't its default, and the search's trials take a coarser mesh. The other cells' meshes are about as dense. The other methods are such single points on r²SCAN's lowest structures, scaled to their own volume of NiSi2: PBEsol (480 eV, lengths × 1.0007) and RPBE (480 eV, lengths × 1.0174). Neighbours are an element's atoms up to 1.25 times as far as its nearest. A segregation energy is a form's energy less that of the guest's lowest form in the perfect crystal, so a negative one means that the interface binds it. Whether the guest would dissolve or precipitate isn't tested.", "known_errors": "In our tests on 6 cases at interfaces, twice the area moved the lowest segregation energy by 0.04 eV on average (8% of the mean size, and at most 0.11 eV), and the change in the work of separation by 0.07 eV on average (8% of the mean size, and at most 0.18 eV). Harder searches on other potentials found a form over 0.05 eV lower, in the bulk or at the interface, in none of 20 random cases, and on the faces in 4 of 20. None of those tests had a compound wire or SiO2. ", "lab_check": "Too few measurements could be compared to pass or fail our segregation energies at interfaces. Against the only one, a loosely measured enthalpy at Al's interface with Al₂O₃, r²SCAN bound the guest too weakly, by 57% of the measured size.", "clean_interface": {"method": "r²SCAN", "surface_cells_of_wire_and_partner": [7, 12], "angle_between_their_shortest_lattice_vectors_deg": 10.9, "wire_strain_percent": 0, "partner_principal_strains_percent": [-2.8, -2.8], "wire_thickness_A": 16.0, "partner_thickness_A": 9.5, "wire_atoms_in_a_full_layer": 21, "wire_atoms_added_at_the_interface": 0, "wires_outer_layers": [{"atoms": 21, "spacing_from_the_partners_first_layer_A": 2.79}], "pairs_across_the_interface": {"Ni-N": {"shortest_A": 3.99}, "Ni-Ti": {"shortest_A": 2.99, "within_3.41_A": {"pairs_per_nm2": 13.7, "mean_A": 3.09}}, "Si-N": {"shortest_A": 3.36}, "Si-Ti": {"shortest_A": 2.43, "within_3.25_A": {"pairs_per_nm2": 27.3, "mean_A": 2.75}}}, "a_layer_of_the_wire": "It has 3 planes, over which its values are means. The outermost plane is 2.09 Å from the partner's first layer.", "work_of_separation_J_m2": 3.46, "work_of_adhesion_against_a_perfect_face_J_m2": 3.46, "work_of_parting_one_layer_within_the_wire_J_m2": 2.17, "found_by": "learned potentials' searches over translations and the number of the wire's formula units, with the lowest forms relaxed in r²SCAN. The orientation and termination were chosen, and the interface was kept sharp."}, "in_the_perfect_crystal": [{"form": "in place of Si", "r²SCAN": {"site_without_the_guest": {"neighbours": "4 Ni at a mean 2.33 Å and 6 Si at a mean 2.69 Å", "Voronoi_volume_A3": 14.0}, "guest_to_neighbours_A": {"Ni": [2.34, 2.34, 2.35, 2.35], "Si": [2.72, 2.73, 2.73, 2.73, 2.73, 2.73]}, "guest_Voronoi_volume_A3": 14.5, "largest_move_of_the_host_A": 0.04, "guest_Bader_charge_e": -0.34}}], "at_the_interface": [{"form": "in place of Si, 1.1 Å from the plane (the roomiest site)", "such_places_per_nm2": 1.14, "r²SCAN": {"site_without_the_guest": {"neighbours": "3 Ni at a mean 2.34 Å, 3 Ti at a mean 2.68 Å and 3 Si at a mean 2.74 Å", "Voronoi_volume_A3": 14.9}, "guest_to_neighbours_A": {"Ni": [2.31, 2.31, 2.31], "Ti": [2.56, 2.56, 2.56], "Si": [2.88, 2.88, 2.89, 3.49, 3.49, 3.49]}, "guest_Voronoi_volume_A3": 14.5, "largest_move_of_the_host_A": 0.09, "guest_Bader_charge_e": -0.96, "segregation_energy_eV": -0.92}}, {"form": "in place of Si, 1.1 Å from the plane", "such_places_per_nm2": 3.41, "r²SCAN": {"site_without_the_guest": {"neighbours": "3 Ni at a mean 2.31 Å, 3 Ti at a mean 2.76 Å and 3 Si at a mean 2.67 Å", "Voronoi_volume_A3": 14.0}, "guest_to_neighbours_A": {"Ni": [2.26, 2.3, 2.3], "Ti": [2.41, 2.53], "Si": [2.69, 2.79, 2.95]}, "guest_Voronoi_volume_A3": 13.9, "largest_move_of_the_host_A": 0.12, "guest_Bader_charge_e": -0.96, "segregation_energy_eV": -0.82}}, {"form": "in place of Si, 0.7 Å from the plane", "such_places_per_nm2": 3.41, "r²SCAN": {"site_without_the_guest": {"neighbours": "3 Ni at a mean 2.36 Å, 2 Ti at a mean 2.62 Å and 3 Si at a mean 2.56 Å", "Voronoi_volume_A3": 14.3}, "guest_off_that_site_A": 0.64, "guest_to_neighbours_A": {"Ni": [2.21, 2.25], "Ti": [2.33, 2.47, 2.59], "Si": [2.4, 2.69]}, "guest_Voronoi_volume_A3": 13.8, "largest_move_of_the_host_A": 0.22, "guest_Bader_charge_e": -1.14, "segregation_energy_eV": -0.81}}, {"form": "in place of Si, 1.0 Å from the plane", "such_places_per_nm2": 1.14, "r²SCAN": {"site_without_the_guest": {"neighbours": "3 Ni at a mean 2.35 Å, 3 Si at a mean 2.48 Å and 3 Ti at a mean 2.69 Å", "Voronoi_volume_A3": 13.8}, "guest_to_neighbours_A": {"Ni": [2.3, 2.3, 2.3], "Si": [2.54, 2.55, 2.55], "Ti": [2.65, 2.65, 2.66]}, "guest_Voronoi_volume_A3": 13.7, "largest_move_of_the_host_A": 0.08, "guest_Bader_charge_e": -0.96, "segregation_energy_eV": -0.47}}, {"form": "in place of Si, 2.6 Å from the plane", "such_places_per_nm2": 3.41, "r²SCAN": {"site_without_the_guest": {"neighbours": "4 Ni at a mean 2.33 Å and 6 Si at a mean 2.69 Å", "Voronoi_volume_A3": 13.8}, "guest_to_neighbours_A": {"Ni": [2.28, 2.29, 2.33, 2.35], "Si": [2.63, 2.65, 2.7, 2.84, 2.85, 2.92]}, "guest_Voronoi_volume_A3": 14.2, "largest_move_of_the_host_A": 0.21, "guest_Bader_charge_e": -0.39, "segregation_energy_eV": -0.03}}, {"form": "in place of Si, 2.7 Å from the plane (the tightest site)", "such_places_per_nm2": 3.41, "r²SCAN": {"site_without_the_guest": {"neighbours": "4 Ni at a mean 2.33 Å and 6 Si at a mean 2.66 Å", "Voronoi_volume_A3": 13.6}, "guest_to_neighbours_A": {"Ni": [2.24, 2.27, 2.29, 2.42], "Si": [2.5, 2.59, 2.74, 2.77, 2.78, 2.82]}, "guest_Voronoi_volume_A3": 13.7, "largest_move_of_the_host_A": 0.06, "guest_Bader_charge_e": -0.39, "segregation_energy_eV": 0.01}}], "lowest_form": {"segregation_energy_eV": {"r²SCAN": -0.92, "PBEsol": -0.78, "RPBE": -0.74}, "agreement": "The methods agree on the sign. In r²SCAN, PBEsol and RPBE the interface binds the guest. They span 0.18 eV, or 20% of the largest."}, "structure": {"about": "The lowest form at the interface, relaxed in r²SCAN, in Å, from the guest outwards. The interface is normal to z.", "cell": [[9.52, 3.298, 0.0], [-7.616, 6.596, 0.0], [0.0, 0.0, 25.485]], "atoms": "P 0.00 0.00 0.00; Ni -1.80 1.01 -1.04; Ni 1.78 1.05 -1.04; Ni 0.03 -2.06 -1.04; Ti -1.32 1.09 1.90; Ti -0.29 -1.69 1.90; Ti 1.61 0.59 1.91; Si 0.01 2.31 -1.73; Si -2.00 -1.15 -1.73; Si 2.00 -1.16 -1.73; Si -1.72 3.03 -0.10; Si 3.48 -0.03 -0.10; Si -1.77 -3.00 -0.10; N 0.30 1.64 3.12; N -1.57 -0.56 3.12; N 1.27 -1.08 3.12; Si -3.72 0.06 -0.10; Si 1.92 3.19 -0.10; Si 1.81 -3.25 -0.10; Si -1.88 1.09 -3.28; Si 1.88 1.08 -3.28; Si 0.00 -2.17 -3.28; Ti 0.61 3.32 2.05; Ti -3.17 -1.13 2.05; Ti 2.57 -2.18 2.05; Ti 0.00 0.00 4.35; Ni 0.09 4.48 -0.69; Ni -3.92 -2.16 -0.69; Ni 3.83 -2.32 -0.69; Ni -0.01 2.26 -4.03; Ni -1.95 -1.14 -4.03; Ni 1.96 -1.12 -4.03; N -2.56 2.18 3.17; N -0.61 -3.31 3.17; N 3.17 1.13 3.17; Si 3.77 2.20 -1.58; Si -3.79 2.16 -1.58; Si 0.02 -4.36 -1.58; Si 0.00 0.00 -4.72; Ti -4.17 1.66 1.95; Ti 4.49 0.01 2.11; Ti 1.91 2.19 4.38; Ti -2.85 0.56 4.38; Ti 0.94 -2.75 4.38; Ti -0.95 2.72 4.40; Ti -1.88 -2.19 4.40; Ti 2.84 -0.54 4.40; Si -0.06 4.49 -3.06; Si -3.86 -2.29 -3.06; Si 3.91 -2.20 -3.06; N -4.43 0.02 3.18; N 2.23 3.83 3.18; N 2.20 -3.85 3.18; N -0.65 4.37 3.24; N -3.45 -2.75 3.24; N 4.11 -1.62 3.24; Si 5.71 -1.10 0.00; Ni -5.71 1.10 -0.71; Ni -3.82 2.17 -3.93; Ni 3.80 2.23 -3.93; Ni 0.03 -4.40 -3.93; N -1.26 1.09 5.67; N 1.57 0.55 5.67; N -0.31 -1.64 5.67; Si -3.83 -0.02 -4.74; Si 1.90 3.33 -4.74; Si 1.93 -3.31 -4.74; Si -1.93 3.31 -4.75; Si 3.84 0.01 -4.75; Si -1.91 -3.33 -4.75; Ti -6.00 -0.51 1.95; Ti 5.36 -2.72 2.11; Si -5.71 1.10 -3.08; N -3.16 -1.08 5.67; N 0.65 3.28 5.67; N 2.51 -2.20 5.67; Ti -4.75 -1.63 4.42; Ti 0.96 4.94 4.41; Ti 3.79 -3.30 4.42; Si -0.02 2.22 -6.32; Si -1.91 -1.13 -6.32; Si 1.94 -1.09 -6.32; Ni 0.00 0.00 -7.02; Ni 5.71 -1.10 -4.02; Ti 0.32 1.65 6.96; Ti -1.59 -0.55 6.96; Ti 1.27 -1.10 6.96; N -2.23 3.82 5.67; N -2.20 -3.84 5.67; N 4.43 0.02 5.67; N -4.13 1.64 5.68; Ti -5.71 1.10 4.41; Ti 5.71 -1.10 4.44; Ti -6.97 2.15 1.95; Ti 7.29 -0.59 2.11; Si -3.82 2.18 -6.27; Si 3.80 2.22 -6.27; Si 0.02 -4.40 -6.27; Ti -2.55 2.17 6.95; Ti -0.60 -3.30 6.95; Ti 3.16 1.12 6.95; Ni -3.80 -0.02 -7.09; Ni 1.89 3.30 -7.09; Ni 1.91 -3.29 -7.09; Ni -1.95 3.29 -7.10; Ni 3.83 0.04 -7.10; Ni -1.88 -3.33 -7.10; Si -1.89 1.09 -7.85; Si 0.00 -2.19 -7.85; Si 1.90 1.09 -7.85; N 0.00 0.00 8.19; Ti -0.62 4.38 6.90; Ti -3.48 -2.73 6.90; Ti 4.11 -1.65 6.90; Ti -4.45 0.01 6.98; N -6.03 -0.54 5.68; Si 5.71 -1.10 -6.31; N -0.97 2.73 8.14; N -1.88 -2.21 8.14; N 2.85 -0.52 8.14; N -2.85 0.56 8.22; N 0.94 -2.75 8.22; N 1.91 2.19 8.22; Si -0.03 4.38 -7.88; Si 3.81 -2.17 -7.88; Si -3.78 -2.22 -7.88; Ti -5.40 2.74 6.98; N -6.97 2.19 5.68; Si 0.00 0.00 -9.37; Ti -1.24 1.11 9.44; Ti -0.34 -1.63 9.44; Ti 1.59 0.51 9.44; N -4.73 -1.63 8.18; N 0.95 4.91 8.18; N 3.78 -3.28 8.18; Si -5.71 1.10 -7.80; Ti -3.11 -1.08 9.33; Ti 0.62 3.23 9.33; Ti 2.49 -2.15 9.33; N 5.71 -1.10 8.05; N -5.71 1.10 8.26; Ti -7.29 0.55 6.98; Si -3.79 -0.02 -9.41; Si 1.88 3.29 -9.41; Si 1.91 -3.27 -9.41; Si -1.92 3.30 -9.43; Si -1.89 -3.32 -9.43; Si 3.82 0.02 -9.43; Ti 4.48 -0.02 9.18; Ni 0.00 -2.17 -10.18; Ni -1.87 1.09 -10.18; Ni 1.88 1.08 -10.18; Ti -4.12 1.70 9.42; Ti 5.39 -2.71 9.18; Ni -0.04 4.38 -10.23; Ni 3.81 -2.15 -10.23; Ni -3.77 -2.22 -10.23; Ti -5.98 -0.58 9.42; Si 1.90 -1.10 -11.03; Si -1.91 -1.09 -11.03; Si 0.01 2.20 -11.03; Si 0.00 0.00 11.49; Ni -5.71 1.10 -10.08; Ti 7.27 -0.58 9.18; Si -3.81 2.20 -10.88; Si 3.81 2.20 -10.88; Si 0.01 -4.40 -10.88; Ti -7.03 2.18 9.42; Si -1.91 3.14 11.46; Si -1.77 -3.22 11.46; Si 3.68 0.08 11.46; Si -3.97 0.05 11.44; Si 2.03 3.41 11.44; Si 1.94 -3.46 11.44; Ni -1.92 -1.04 12.12; Ni 0.06 2.19 12.12; Ni 1.87 -1.14 12.12; Si 5.71 -1.10 -11.13; Si -1.88 1.10 -12.52; Si -0.01 -2.18 -12.52; Si 1.90 1.08 -12.52; Ni -3.80 2.16 12.37; Ni 0.03 -4.38 12.37; Ni 3.78 2.21 12.37; Ni 5.71 -1.10 11.92; Si -3.79 -2.21 -12.61; Si -0.01 4.39 -12.61; Si 3.81 -2.18 -12.61; Si -5.71 1.10 -12.40"}, "run_times": ["relaxations with the learned potential PET-MAD, which propose the guest's sites, 2 runs (96 to 189 atoms): 55 to 394 s each on 16 vCPUs (AMD EPYC, Intel Xeon).", "r²SCAN relaxation, 10 runs (96 to 189 atoms): 94 to 1,539 s each on 8 vCPUs (AMD EPYC, Intel Xeon).", "r²SCAN single point, with a search for lower electronic states, in the DFT code, 2 runs (96 atoms): 442 to 611 s each on 8 vCPUs (AMD EPYC, Intel Xeon).", "PBEsol stresses of the perfect crystal, for its lattice, in the DFT code (3 atoms): 6 s on 16 vCPUs (AMD EPYC).", "PBEsol single point, with a search for lower electronic states, in the DFT code, 2 runs (96 atoms): 231 to 348 s each on 8 vCPUs (AMD EPYC, AMD EPYC 9755).", "RPBE stresses of the perfect crystal, for its lattice, in the DFT code (3 atoms): 6 s on 16 vCPUs (AMD EPYC).", "RPBE single point, with a search for lower electronic states, in the DFT code, 2 runs (96 atoms): 277 to 289 s each on 8 vCPUs (AMD EPYC, Intel Xeon).", "r²SCAN single point, with a search for lower electronic states, in the DFT code, 7 runs (189 atoms): 944 to 3,497 s each on 16 vCPUs (AMD EPYC, Intel Xeon, Intel Xeon 6975P-C).", "PBEsol single point, with a search for lower electronic states, in the DFT code (189 atoms): 433 s on 16 vCPUs (Intel Xeon).", "PBEsol single point, with a search for lower electronic states, in the DFT code (189 atoms): 32 s on one H200.", "RPBE single point, with a search for lower electronic states, in the DFT code (189 atoms): 532 s on 16 vCPUs (Intel Xeon).", "RPBE single point, with a search for lower electronic states, in the DFT code (189 atoms): 36 s on one H200."]}